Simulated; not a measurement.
{"formula": "Tl4BrCl3", "space_group": "Pmmm", "property": "Bader charges", "method": {"name": "r²SCAN+rVV10, with Bader's analysis of the density", "program": "our DFT code", "known_error": "In our tests on over 100 crystals, our DFT code's and VASP's mean charges of an element differed by 0.01 e in the median, and by about 0.3 e at most, in perchlorates, where our DFT code's match a calculation with all the electrons."}, "notes": ["A Bader charge is not an oxidation state: in a salt it's usually smaller, and in an alloy it also counts how the atoms share the space.", "Our own script averages the atoms' charges, and gives any maximum of the density on a bond between two like atoms of a non-metal or metalloid to those atoms.", "The values leave out spin–orbit coupling.", "The remaining notes are on the crystal's structure and ground state.", "Without spin–orbit coupling, the gap in r²SCAN+rVV10 of a halide of Tl or Pb is typically about 10% too narrow.", "With spin–orbit coupling a gap in r²SCAN+rVV10 is usually too narrow, so it needn't be nearer the real one than the gap without."], "structure": {"cell": {"a": 3.839, "b": 5.429, "c": 10.822}, "sites": [["Tl", "1a", 0, 0, 0], ["Tl", "1c", 0, 0, 0.5], ["Tl", "2r", 0, 0.5, 0.2575], ["Br", "1f", 0.5, 0.5, 0], ["Cl", "1h", 0.5, 0.5, 0.5], ["Cl", "2s", 0.5, 0, 0.2532]], "relaxed_in": "r²SCAN+rVV10", "starting_structure": "a calculated one from the Materials Project"}, "values": {"mean_charges_e": {"Tl": 0.71, "Br": -0.66, "Cl": -0.73}, "mean_basin_volumes_Å3": {"Tl": 27.7, "Br": 31.1, "Cl": 27.8}}, "ground_state": {"method": "r²SCAN+rVV10", "program": "our DFT code", "energy_above_hull_meV_per_atom": 4, "magnetic_order": "none"}, "notes_on_the_results": {"notes": ["The remaining notes are on the crystal's structure and ground state.", "An estimate puts this formula's other structure higher. It rests on a stored DFT result in our DFT code's r²SCAN, shifted by a fit to the scale of our DFT code's r²SCAN+rVV10. Only the shift depends on a structure that a learned potential relaxed."]}, "run_times": {"this_property": ["Our DFT code, r²SCAN+rVV10 single point with Bader charges (8 atoms, 180 k-points): 22 s on 4 vCPUs (Intel Xeon)."]}}